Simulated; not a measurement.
{"film": "amorphous MgAl₂O₄", "guest": "Ir", "method": "Plane-wave PAW DFT in our DFT code, at Γ, in fixed periodic cells with one added atom of the guest. Many starts were proposed by a learned potential, and r²SCAN found every structure here, with a cutoff of 330 eV, coarse grids and a held total spin. Energies are single points at those structures, with a free spin and the program's search for lower electronic states, in r²SCAN, r²SCAN+rVV10 and PBEsol at 570 eV, and in HSE06 and DD-PBE0 at 510 eV. (The cutoffs are smooth, and the program's warnings quote their upper ends, 10% higher.) Another method may prefer another site, spin or path than r²SCAN's. DD-PBE0 is PBE0 with 1/ε∞ of exact exchange, here 0.36. A full shell with a wide gap was tested for a magnetic state only in r²SCAN. There is no spin–orbit coupling, and no thermal or zero-point term. A cell's highest filled and lowest empty Kohn–Sham levels are given where they lie at the guest, shifted for its images, which can put them outside the gap.", "cells": "The film is modelled by 6 periodic cells, with no surface, which were chosen from 8 for a low energy and a wide gap. First the learned potential PET-MAD-S 1.6 quenched them from the melt at a median rate of about 60 K/ps, with springs to keep hot anions from pairing. r²SCAN, in an earlier build of our DFT code, then aged each by keeping whichever of over 100 local disturbances lowered it, and r²SCAN+rVV10 relaxed it to zero stress. This record uses 2 of them.", "check_against_measurements": "We found no measured energy of solution or charge level to check these against. Ten ions' bonds in silica, two silicate glasses and As₂Se₃ were a mean of 3.7% from those in X-ray absorption, and mostly too long, which missed our mark of 3%. The measured ions have compensating charges nearby, which these lack, and six are in a glass of another composition.", "known_errors": "Cells scatter by a median 0.14 eV, and in 10 trials another seed's first search moved the stablest energy by a mean of 0.15 eV (each about 6% of a typical one), and at worst by 0.65 eV. In cells four times as large, 9 energies at charge +1 moved by a mean of 0.02 eV (about 1%), 16 at +2 by 0.10 eV (2%), and 10 at higher charges by 0.25 eV (5%), and at worst by 0.53 eV. About a tenth of charged sites have a potential that is centred away from the guest, and can be further off. VASP's r²SCAN, at the same structures, differed from 21 energies of solution by a mean of 0.04 eV (1.5%). A search twice as hard found a site over 0.1 eV lower for 16 of 81 charges, and ended that much higher for 3. Real films have rarer and deeper sites, and other defects, than a few small cells do, and their density may differ.", "film_alone": {"atoms_in_a_cell": {"Al": 30, "Mg": 15, "O": 60}, "density_g_per_cm3": 3.11, "r²SCAN_permittivity_at_Γ_as_a_median_of_three_cells": {"static": 8.49, "optical": 2.79}, "gap_at_Γ_eV": {"r²SCAN": 4.29, "r²SCAN+rVV10": 4.22, "PBEsol": 3.54, "HSE06": 5.33, "DD-PBE0": 7.17}}, "definitions": "An energy of solution is that of moving one atom from its own crystal (fcc Ir, relaxed in each semilocal method on a dense mesh), or from the vacuum, to the lowest site found in a cell. Any electrons go to or from the middle of that method's gap. A real contact sets another Fermi level, and each eV higher adds the charge × 1 eV, so a negative energy needn't mean that the metal dissolves. A charge is the whole cell's, and needn't be the guest's oxidation state. Its images are corrected by Kumagai and Oba's scheme. Charges from −1 to +3 were tried. A learned potential relaxed over 100 starts in a cell, in its voids and its bonds, and at each charge r²SCAN relaxed the lowest few and some others. In cell 1 r²SCAN also started from low sites found there for Co, Mo and W. In cell 2 r²SCAN also started from low sites found there for W, Mo and Zn. The guest replaces no atom, so a slow reaction with the film could end lower. A charge has values only if r²SCAN leaves no loose electron, hole or spin in the film in at least half of the cells, though the film's own bonds may take up or give a pair of electrons. A level under 0 or over the gap lies in a band. Two of the film's atoms count as bonded up to 0.33 Å over their covalent radii's sum, unless both are Si, Ge, B or P and they share two or more N, O or C neighbours. A bond is listed as broken or made only if their distance also changes by over 0.5 Å, and a metal's contacts with metals, Si or Ge aren't listed.", "stablest_charge_at_mid-gap": {"r²SCAN": "+1", "r²SCAN+rVV10": "+1", "PBEsol": "+1", "HSE06": "+1", "DD-PBE0": "+1"}, "its_mean_energy_of_solution_eV": {"from_its_crystal": {"r²SCAN": 4.12, "r²SCAN+rVV10": 4.08, "PBEsol": 4.03}, "from_the_free_atom": {"r²SCAN": -2.98, "r²SCAN+rVV10": -3.5, "PBEsol": -4.34, "HSE06": -2.94, "DD-PBE0": -3.03}}, "references'_moments_μB": {"the_free_atom": 3.0}, "mean_charge_levels_over_the_valence_edge_eV": {"r²SCAN": {"+3/+1": 1.45, "+1/0": 2.53, "0/−1": 2.64}, "r²SCAN+rVV10": {"+3/+1": 1.48, "+1/0": 2.49, "0/−1": 2.65}, "PBEsol": {"+3/+1": 1.36, "+1/0": 2.2, "0/−1": 2.22}, "HSE06": {"+3/+1": 2.26, "+1/−1": 3.51}, "DD-PBE0": {"+3/+1": 3.28, "+1/−1": 4.72}}, "methods_agree_on": {"the_stablest_charge": true, "the_sign_from_its_crystal": true, "the_sign_from_the_free_atom": true}, "by_charge": {"−1": {"mean_from_its_crystal_eV": {"r²SCAN": 5.0, "r²SCAN+rVV10": 5.0, "PBEsol": 4.91}, "mean_from_the_free_atom_eV": {"r²SCAN": -2.1, "r²SCAN+rVV10": -2.57, "PBEsol": -3.47, "HSE06": -1.24, "DD-PBE0": -0.76}, "r²SCAN_lowest_sites": {"cell 1": {"from_its_crystal_eV": 5.32, "charge_correction_in_that_eV": 0.22, "film's_bonds_changed": {"broken": {"Al–O": 1}, "made": {"Mg–O": 1}}, "neighbours_Å": "O 2.10, O 2.12, Al 2.33, Al 2.52, O 2.57, Al 2.75", "guest's_Bader_charge_e": -1.15, "cell's_moment_μB": 0, "highest_filled_level": {"over_the_film's_valence_edge_eV": 2.12, "share_on_the_guest": 0.7}, "atoms_within_3.6_Å_of_the_guest_xyz": "O 0.30 -2.03 0.46; O 0.00 2.12 0.01; Al 1.12 -0.91 1.83; Al 1.30 -0.98 -1.92; Al 0.64 1.85 1.65; O -0.55 -0.86 -2.36; Mg -1.69 1.94 -0.94; Al -2.12 -1.00 -1.44; Mg 1.46 2.03 -1.29; O 1.88 0.75 2.28; O -2.99 0.44 -0.79; O 1.60 0.66 -2.70; Al -1.12 -3.06 0.59; O 2.77 -1.63 -1.12; O -2.39 -2.40 -0.39; O 0.13 -1.25 3.20; O 2.76 -1.53 1.62; O -0.45 1.78 3.09"}, "cell 2": {"from_its_crystal_eV": 4.68, "charge_correction_in_that_eV": 0.23, "film's_bonds_changed": {"broken": {"Mg–O": 1}, "made": {"Mg–O": 1}}, "neighbours_Å": "O 2.05, O 2.10, Al 2.35, O 2.38, Al 2.58, Al 2.67, Al 3.13", "guest's_Bader_charge_e": -1.06, "cell's_moment_μB": 0, "highest_filled_level": {"over_the_film's_valence_edge_eV": 2.38, "share_on_the_guest": 0.69}, "atoms_within_3.6_Å_of_the_guest_xyz": "O -1.53 0.85 1.08; O 1.21 -0.74 -1.55; Al 0.96 -2.14 -0.24; O -0.90 0.79 -2.05; Al -0.57 -1.03 -2.29; Al -0.31 2.11 1.53; Al 0.85 -0.24 2.51; Mg 2.27 0.93 -1.35; O 1.20 1.49 2.16; Mg -2.69 0.73 -1.30; O -0.34 -2.71 -1.46; Al -1.21 -2.35 1.67; O -2.46 -1.89 0.55; O -0.85 -1.07 2.88; O 0.34 -3.15 1.22; Al -2.05 0.40 2.80; O -2.37 -1.26 -2.32; Al -0.04 1.90 -3.04; O -0.44 3.52 0.59"}}}, "0": {"mean_from_its_crystal_eV": {"r²SCAN": 4.5, "r²SCAN+rVV10": 4.46, "PBEsol": 4.46}, "mean_from_the_free_atom_eV": {"r²SCAN": -2.6, "r²SCAN+rVV10": -3.11, "PBEsol": -3.91, "HSE06": -2.06, "DD-PBE0": -1.85}, "r²SCAN_lowest_sites": {"cell 1": {"from_its_crystal_eV": 4.83, "film's_bonds_changed": {"broken": {"Al–O": 5, "Mg–O": 6}, "made": {"Al–O": 6, "Mg–O": 9}}, "neighbours_Å": "O 2.03, O 2.10, O 2.38, Al 2.49", "guest's_Bader_charge_e": -0.35, "cell's_moment_μB": 1.0, "guest's_Hirshfeld_moment_μB": 0.74, "highest_filled_level": {"over_the_film's_valence_edge_eV": 1.97, "share_on_the_guest": 0.56}, "lowest_empty_level": {"over_the_film's_valence_edge_eV": 3.78, "share_on_the_guest": 0.62}, "atoms_within_3.6_Å_of_the_guest_xyz": "O 1.67 -1.03 0.52; O -1.65 1.26 0.27; O -1.58 -0.71 -1.63; Al 0.89 1.27 -1.95; Al -0.51 2.59 0.28; O -0.59 0.36 2.65; Al 2.05 -1.29 -1.31; Mg -2.22 -1.92 -0.27; Al -2.14 0.71 1.95; O 2.57 0.53 -1.49; O -0.51 -2.99 0.15; O -0.21 2.65 -1.47; Mg 2.91 0.58 0.75; Al 1.12 -2.77 0.84; Al -0.73 -1.02 -3.10; O -3.01 -0.77 1.27; O 0.67 2.96 1.52; O 0.99 -1.62 -2.90; O -0.13 0.76 -3.42; Mg 0.83 1.61 3.00"}, "cell 2": {"from_its_crystal_eV": 4.18, "film's_bonds_changed": {"broken": {"Mg–O": 1}, "made": {"Mg–O": 2}}, "neighbours_Å": "O 2.03, O 2.09, O 2.18, Al 2.43, Al 2.56", "guest's_Bader_charge_e": -0.41, "cell's_moment_μB": 1.0, "guest's_Hirshfeld_moment_μB": 0.61, "highest_filled_level": {"over_the_film's_valence_edge_eV": 1.6, "share_on_the_guest": 0.51}, "lowest_empty_level": {"over_the_film's_valence_edge_eV": 3.21, "share_on_the_guest": 0.52}, "atoms_within_3.6_Å_of_the_guest_xyz": "O -1.45 0.77 1.19; O 1.23 -0.85 -1.46; O -0.85 0.64 -1.90; Al 0.98 -2.21 -0.17; Al -0.57 -1.19 -2.19; Al -0.28 2.02 1.69; O 1.19 1.20 2.22; Mg 2.35 0.82 -1.27; Mg -2.69 0.60 -1.23; O -0.32 -2.82 -1.33; Al 0.95 -0.36 2.98; O -2.39 -1.98 0.68; O -0.72 -1.13 2.94; Al -1.18 -2.47 1.82; Al -0.01 1.80 -2.88; O 0.39 -3.18 1.33; O -2.36 -1.37 -2.20; O -0.37 3.42 0.74; Al -1.98 0.30 2.90"}}}, "+1": {"mean_from_its_crystal_eV": {"r²SCAN": 4.12, "r²SCAN+rVV10": 4.08, "PBEsol": 4.03}, "mean_from_the_free_atom_eV": {"r²SCAN": -2.98, "r²SCAN+rVV10": -3.5, "PBEsol": -4.34, "HSE06": -2.94, "DD-PBE0": -3.03}, "r²SCAN_lowest_sites": {"cell 1": {"from_its_crystal_eV": 4.29, "charge_correction_in_that_eV": 0.11, "film's_bonds_changed": {"broken": {"Al–O": 2}, "made": {"Al–O": 1, "Mg–O": 2}}, "neighbours_Å": "O 2.06, O 2.08, O 2.10, O 2.17, Al 2.41", "guest's_Bader_charge_e": 0.15, "cell's_moment_μB": 0, "highest_filled_level": {"over_the_film's_valence_edge_eV": 1.14, "share_on_the_guest": 0.67}, "atoms_within_3.6_Å_of_the_guest_xyz": "O 1.26 0.68 1.48; O -0.01 -2.05 0.33; O -0.20 2.09 -0.08; O -0.84 -0.60 -1.91; Al 1.09 -0.97 -1.91; Al 0.33 2.14 1.58; Al 0.84 -1.84 1.89; Mg 1.23 2.13 -1.39; Mg -1.93 1.92 -0.96; Al -2.53 -0.96 -1.48; O 1.31 0.68 -2.75; O -0.20 -1.16 3.10; O 2.57 -1.68 -1.30; O 2.52 -1.63 1.49; Al -1.45 -3.07 0.50; O -3.30 0.48 -0.83; Mg 3.19 0.33 1.27; O -0.67 1.86 3.01"}, "cell 2": {"from_its_crystal_eV": 3.95, "charge_correction_in_that_eV": 0.19, "film's_bonds_changed": {"broken": {"Mg–O": 1}, "made": {"Mg–O": 2}}, "neighbours_Å": "O 2.02, O 2.05, O 2.10, O 2.22, Al 2.55", "guest's_Bader_charge_e": 0.16, "cell's_moment_μB": 0, "highest_filled_level": {"over_the_film's_valence_edge_eV": 0.71, "share_on_the_guest": 0.69}, "lowest_empty_level": {"over_the_film's_valence_edge_eV": 3.21, "share_on_the_guest": 0.45}, "atoms_within_3.6_Å_of_the_guest_xyz": "O -0.92 0.34 -1.77; O -1.59 0.63 1.12; O 1.16 -1.01 -1.43; O 0.95 0.68 1.89; Al 0.90 -2.38 -0.19; Al -0.45 1.85 1.72; Al -0.68 -1.44 -2.21; Mg 2.35 0.61 -1.40; Mg -2.82 0.39 -1.24; Al 0.80 -0.68 3.02; Al -0.12 1.53 -2.83; O -0.41 -2.99 -1.32; O -0.86 -1.36 2.89; O -0.45 3.23 0.74; O -2.48 -2.19 0.64; Al -1.31 -2.72 1.81; Al -2.10 0.08 2.85; O 3.57 0.14 0.20; O 0.30 -3.31 1.31"}}}, "+2": {"mean_from_its_crystal_eV": {"r²SCAN": 4.96, "r²SCAN+rVV10": 4.86, "PBEsol": 4.73}, "mean_from_the_free_atom_eV": {"r²SCAN": -2.14, "r²SCAN+rVV10": -2.72, "PBEsol": -3.65, "HSE06": -2.34, "DD-PBE0": -2.58}, "r²SCAN_lowest_sites": {"cell 1": {"from_its_crystal_eV": 4.94, "charge_correction_in_that_eV": 0.65, "film's_bonds_changed": {"broken": {"Al–O": 4, "Mg–O": 6}, "made": {"Al–O": 5, "Mg–O": 10}}, "neighbours_Å": "O 1.98, O 2.02, O 2.05, O 2.17, Al 3.08", "guest's_Bader_charge_e": 0.77, "cell's_moment_μB": 1.0, "guest's_Hirshfeld_moment_μB": 0.73, "highest_filled_level": {"over_the_film's_valence_edge_eV": 0.57, "share_on_the_guest": 0.69}, "lowest_empty_level": {"over_the_film's_valence_edge_eV": 1.71, "share_on_the_guest": 0.66}, "atoms_within_3.6_Å_of_the_guest_xyz": "O -1.38 1.41 0.09; O 1.78 -0.91 0.27; O -0.96 -0.58 -1.71; O -0.14 0.40 2.13; Mg -1.90 -1.86 -0.46; Al -1.86 0.84 1.77; Al -0.22 2.75 0.05; O -0.07 -2.96 -0.16; O -2.75 -0.63 1.08; Al 1.30 1.50 -2.36; O 2.62 0.66 -1.56; Al 2.48 -1.18 -1.51; O 0.22 2.70 -1.64; Al 1.53 -2.70 0.65; Mg 3.22 0.69 0.51; O 1.04 2.97 1.23; Mg 1.24 1.71 2.75; Al -0.33 -0.93 -3.33"}, "cell 2": {"from_its_crystal_eV": 4.98, "charge_correction_in_that_eV": 0.76, "film's_bonds_changed": {"broken": {"Al–O": 1}}, "neighbours_Å": "O 2.01, O 2.06, O 2.13, O 2.16, O 2.39, Al 2.47", "guest's_Bader_charge_e": 0.76, "cell's_moment_μB": 1.0, "guest's_Hirshfeld_moment_μB": 0.72, "highest_filled_level": {"over_the_film's_valence_edge_eV": 0.06, "share_on_the_guest": 0.69}, "lowest_empty_level": {"over_the_film's_valence_edge_eV": 1.77, "share_on_the_guest": 0.65}, "atoms_within_3.6_Å_of_the_guest_xyz": "O -0.47 -0.04 -1.95; O -1.46 1.44 -0.22; O 0.62 -0.10 2.03; O 1.63 -1.40 0.23; O 1.42 1.82 0.63; Al 2.32 0.28 0.80; Al 0.62 -1.91 1.93; Al -1.01 1.81 -1.96; Al -0.71 0.80 2.77; Al 0.69 -2.79 -0.82; O -2.20 0.10 2.16; Al -2.76 1.15 0.92; O -0.28 -3.05 0.73; Mg -2.06 -1.30 -2.04; O -2.82 -1.54 -0.18; O 3.14 0.75 -0.75; O 0.53 2.81 -1.70; Al 0.72 -0.74 -3.17; Al 2.24 2.38 -0.95; Mg -2.23 -1.84 1.82; O 1.60 -2.01 -2.27; O -0.58 2.49 2.35"}}}, "+3": {"mean_from_its_crystal_eV": {"r²SCAN": 5.51, "r²SCAN+rVV10": 5.34, "PBEsol": 4.86}, "mean_from_the_free_atom_eV": {"r²SCAN": -1.59, "r²SCAN+rVV10": -2.24, "PBEsol": -3.52, "HSE06": -2.12, "DD-PBE0": -2.42}, "r²SCAN_lowest_sites": {"cell 1": {"from_its_crystal_eV": 5.84, "charge_correction_in_that_eV": 1.6, "film's_bonds_changed": {"broken": {"Al–O": 1, "Mg–O": 6}, "made": {"Mg–O": 3}}, "neighbours_Å": "O 2.02, O 2.03, O 2.08, O 2.11, O 2.11, O 2.30", "guest's_Bader_charge_e": 1.32, "cell's_moment_μB": 0, "highest_filled_level": {"over_the_film's_valence_edge_eV": 0.07, "share_on_the_guest": 0.64}, "lowest_empty_level": {"over_the_film's_valence_edge_eV": 2.88, "share_on_the_guest": 0.36}, "atoms_within_3.6_Å_of_the_guest_xyz": "O 0.62 -0.69 -1.79; O -0.81 -1.86 -0.03; O 1.02 1.62 -0.80; O 1.62 -1.17 0.66; O -1.81 0.89 -0.62; O -0.78 1.18 1.81; Al 2.02 1.84 0.69; Al 0.64 -2.72 0.61; Al -2.19 1.86 0.88; Mg -1.05 1.74 -2.23; Al 1.47 1.03 -2.46; Al -0.25 -2.42 -1.88; Mg 2.42 -1.45 -1.24; O 2.56 0.85 2.09; Al -3.13 -0.16 -1.43; O 1.27 -3.09 -1.08; O 1.02 3.09 1.40"}, "cell 2": {"from_its_crystal_eV": 5.19, "charge_correction_in_that_eV": 1.17, "film's_bonds_changed": {"broken": {"Al–O": 2, "Mg–O": 12}, "made": {"Al–O": 5, "Mg–O": 11}}, "neighbours_Å": "O 2.03, O 2.05, O 2.08, O 2.09, O 2.10, O 2.12", "guest's_Bader_charge_e": 1.28, "cell's_moment_μB": 0, "highest_filled_level": {"over_the_film's_valence_edge_eV": 0.4, "share_on_the_guest": 0.6}, "atoms_within_3.6_Å_of_the_guest_xyz": "O 1.90 0.36 -0.61; O 0.02 1.19 1.67; O -0.10 1.86 -0.93; O 0.86 -1.90 0.21; O -1.55 -0.81 1.16; O -0.34 -0.59 -2.00; Mg -2.17 1.59 -0.86; Al 2.14 -1.62 -1.04; Al -0.11 1.07 -2.74; Al -2.65 -1.31 -0.09; Al 1.82 2.18 -1.14; Al 1.35 0.69 2.68; Al -0.84 -1.37 2.70; Al -1.55 1.98 2.14; O -2.06 -2.57 -1.08; Al 3.46 0.45 0.37; O -3.30 -0.10 -1.20; O 0.59 -0.65 3.45; Al -1.30 -2.01 -2.64; Al 0.45 -3.41 1.05"}}}}, "run_times": ["the guest's starting places, by geometry alone, 2 runs: 6 s each on 4 vCPUs (AMD EPYC).", "relaxations with a learned potential, and not DFT, 20 runs (106 atoms): 3 to 15 s each on one shared H100.", "relaxations at each charge, in r²SCAN at the searches' cutoff, in our DFT code, 2 runs (106 atoms): 198 to 221 s each on one H100.", "relaxations at each charge, in r²SCAN at the searches' cutoff, in our DFT code, 10 runs (106 atoms): 296 to 1,164 s each on 4 vCPUs (AMD EPYC 9755).", "relaxations of the film with the guest taken out, in r²SCAN at the searches' cutoff, in our DFT code, 6 runs (105 atoms): 124 to 413 s each on 4 vCPUs (AMD EPYC 9755).", "single points in r²SCAN, with the search for lower states, in our DFT code, 5 runs (105 atoms): 58 to 230 s each on 8 vCPUs (AMD EPYC 9755).", "single points in r²SCAN, then r²SCAN+rVV10, then PBEsol, with the search for lower states, in our DFT code, 12 runs (105 to 106 atoms): 49 to 328 s each on 8 vCPUs (AMD EPYC, AMD EPYC 9755, Intel Xeon 6975P-C).", "single points in HSE06, then DD-PBE0, with the search for lower states, in our DFT code, 2 runs (105 atoms): 14 to 19 s each on one H200.", "single points in HSE06, then DD-PBE0, with the search for lower states, in our DFT code, 10 runs (106 atoms): 28 to 42 s each on one H100.", "the free atom in r²SCAN, in our DFT code (1 atoms): 272 s on 8 vCPUs (AMD EPYC).", "the free atom in r²SCAN+rVV10, in our DFT code (1 atoms): 353 s on 8 vCPUs (AMD EPYC).", "the free atom in PBEsol, in our DFT code (1 atoms): 389 s on 8 vCPUs (AMD EPYC).", "the free atom in HSE06, in our DFT code (1 atoms): 138 s on 8 vCPUs (AMD EPYC).", "the free atom in DD-PBE0, in our DFT code (1 atoms): 117 s on 8 vCPUs (Intel Xeon).", "the guest's own crystal, relaxed in r²SCAN, in our DFT code (1 atoms): 13 s on 8 vCPUs (AMD EPYC).", "the guest's own crystal, relaxed in r²SCAN+rVV10, in our DFT code (1 atoms): 15 s on 8 vCPUs (AMD EPYC).", "the guest's own crystal, relaxed in PBEsol, in our DFT code (1 atoms): 10 s on 8 vCPUs (AMD EPYC)."]}